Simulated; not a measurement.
{"material": "amorphous P₀.₇Al₀.₃O₂.₂ on GaN", "family": "amorphous insulators on GaN and silicon carbide", "design": {"channel": "GaN", "host": "P", "guest": "Al", "share": 0.3, "nitrogen": 0}, "what": "one cell of amorphous P₀.₇Al₀.₃O₂.₂", "formula": "Al11O79P25", "method": "Quenched from the melt with the learned potential PET-MAD, which also gave the vibrations, and relaxed with its cell in r²SCAN (our DFT code). The gap with vibrations is from one snapshot, so its difference from the gap at rest is noisy. A gap is at Γ. It passes over one filled level for every 20 anions, and up to as many empty ones that are spread over fewer than ten atoms. The optical permittivity is from r²SCAN in VASP.", "check_against_measurements": {"summary": "Barriers for holes were compared with 18 photoemission values from three groups, mostly of simple oxides on GaN. A change of insulator within one group's values was 0.63 eV off, against 1.03 eV for predicting no change, but among the metal oxides alone it was hardly better than predicting no change. Barriers for electrons failed the same check (1.6 eV off, no better than no change), and oxynitrides, the interface's own dipole and the other properties are unchecked.", "properties": {"barrier for holes": {"bar": "missed, with an error in a change of 0.63 eV, where 0.5 was allowed and predicting no change gives 1.03", "least_change_taken_as_resolved": "0.65 eV"}}, "failed": {"barrier for electrons": "an error in a change of 1.63 eV, against a bar of 0.50 and 1.60 for predicting no change"}}, "known_limit": "Against 12 measured cases on GaN and SiC, ten of this method's conduction edges were within about 0.8 eV, as often high as low. MgO's was about 3 eV too low, and that of an oxide of Al and Ti 1.5 eV too high. So a change in the barrier for electrons between insulators was no better than predicting none.", "caveats": ["By our own rule, a cell is partly crystallised if its cations' strongest Bragg peak is over half a perfect crystal's. Glassy ones have 0.15 to 0.4 of it, and some lie between.", "The hybrid's gaps of these glasses can miss those of real films by about 2 eV either way. Silica's is 9.9 eV against a measured 8.9 (Afanas'ev and Stesmans, 2000), and MgO's barriers on GaN are 2.3 eV for holes and 0.1 for electrons, against a measured 1.2 and 2.8 (Supardan and colleagues, 2019)."], "quench_ps": 14.1, "partly_crystallised": false, "density_g_cm3": 2.21, "optical_permittivity_zz": 2.105, "gap_ev": {"r2scan": 5.582, "hse06": 6.718, "dielectric_dependent_pbe0": 9.88, "dielectric_dependent_pbe0_with_vibrations": 8.84}, "cations": {"Al": {"anions_around": 4.545, "median_bond_angstrom": 1.806}, "P": {"anions_around": 4.0, "median_bond_angstrom": 1.522}}, "largest_force_left_ev_angstrom": 0.031, "structure_from_learned_potential": {"lattice_angstrom": [[12.021, 0.0, 0.0], [0.0, 12.021, 0.0], [0.0, 0.0, 12.021]], "sites_fractional": [["O", 0.1792, 0.84, 0.1885], ["O", 0.2166, 0.3526, 0.8998], ["O", 0.4844, 0.9912, 0.6498], ["O", 0.6382, 0.543, 0.7554], ["P", 0.861, 0.8725, 0.1048], ["P", 0.6648, 0.7711, 0.6654], ["Al", 0.9757, 0.7213, 0.9454], ["P", 0.5638, 0.9731, 0.5568], ["O", 0.2107, 0.255, 0.4599], ["O", 0.046, 0.8213, 0.8525], ["O", 0.8101, 0.9873, 0.1021], ["P", 0.5859, 0.1289, 0.9842], ["O", 0.487, 0.0522, 0.0234], ["O", 0.0435, 0.607, 0.8701], ["Al", 0.7309, 0.0782, 0.1856], ["P", 0.5606, 0.9282, 0.316], ["Al", 0.5415, 0.7303, 0.8991], ["O", 0.5979, 0.3501, 0.8198], ["O", 0.5395, 0.6003, 0.1933], ["Al", 0.7767, 0.808, 0.3269], ["O", 0.2325, 0.5613, 0.9542], ["P", 0.7684, 0.1041, 0.5894], ["O", 0.6596, 0.15, 0.0839], ["P", 0.1662, 0.5927, 0.8534], ["O", 0.8324, 0.6951, 0.385], ["O", 0.1844, 0.5035, 0.7592], ["P", 0.4261, 0.6238, 0.1206], ["O", 0.5096, 0.9616, 0.4389], ["O", 0.514, 0.8612, 0.9545], ["O", 0.3392, 0.9156, 0.0571], ["O", 0.2009, 0.0469, 0.4293], ["O", 0.3152, 0.438, 0.4808], ["O", 0.3807, 0.2511, 0.2573], ["P", 0.882, 0.0574, 0.3672], ["O", 0.0453, 0.6663, 0.4891], ["O", 0.8776, 0.827, 0.9893], ["O", 0.3798, 0.982, 0.8545], ["O", 0.8027, 0.0235, 0.6722], ["O", 0.6309, 0.8262, 0.3411], ["P", 0.22, 0.376, 0.4276], ["P", 0.2684, 0.2806, 0.22], ["P", 0.6918, 0.4406, 0.8101], ["O", 0.4699, 0.495, 0.6409], ["O", 0.3042, 0.8814, 0.3559], ["O", 0.6454, 0.0714, 0.5388], ["O", 0.037, 0.7042, 0.2652], ["O", 0.2478, 0.6881, 0.5558], ["O", 0.8694, 0.6128, 0.979], ["P", 0.6264, 0.5025, 0.1915], ["O", 0.6348, 0.8661, 0.5752], ["P", 0.3529, 0.237, 0.6907], ["P", 0.5254, 0.5906, 0.6977], ["O", 0.7786, 0.7339, 0.6535], ["O", 0.4651, 0.6432, 0.793], ["O", 0.065, 0.7195, 0.0619], ["O", 0.1763, 0.1938, 0.24], ["O", 0.7522, 0.2265, 0.6177], ["O", 0.307, 0.9298, 0.5622], ["P", 0.1364, 0.8088, 0.768], ["Al", 0.3363, 0.978, 0.7032], ["O", 0.0808, 0.7727, 0.6569], ["P", 0.4229, 0.9474, 0.9685], ["O", 0.2124, 0.9057, 0.7539], ["P", 0.0711, 0.7815, 0.1716], ["O", 0.8315, 0.1283, 0.2753], ["O", 0.5929, 0.3977, 0.1425], ["O", 0.2654, 0.3307, 0.6983], ["O", 0.2543, 0.3292, 0.1033], ["P", 0.9936, 0.3937, 0.4321], ["O", 0.7851, 0.4018, 0.74], ["O", 0.4681, 0.9098, 0.236], ["O", 0.708, 0.4534, 0.521], ["P", 0.6641, 0.4064, 0.408], ["Al", 0.3279, 0.8559, 0.2055], ["O", 0.6321, 0.1075, 0.8744], ["O", 0.006, 0.0651, 0.3661], ["Al", 0.7985, 0.3618, 0.5934], ["O", 0.7242, 0.3055, 0.3759], ["O", 0.9296, 0.3824, 0.5413], ["O", 0.6758, 0.5041, 0.3127], ["O", 0.3029, 0.1244, 0.6892], ["P", 0.1375, 0.7357, 0.5383], ["Al", 0.1206, 0.1616, 0.3731], ["O", 0.5369, 0.4004, 0.4227], ["Al", 0.2935, 0.4348, 0.0102], ["P", 0.2425, 0.9318, 0.4531], ["P", 0.4865, 0.3199, 0.8857], ["O", 0.4238, 0.4199, 0.9201], ["O", 0.7299, 0.5569, 0.1205], ["O", 0.5759, 0.6742, 0.6141], ["O", 0.06, 0.3294, 0.753], ["Al", 0.9602, 0.6385, 0.3739], ["O", 0.0122, 0.2836, 0.3766], ["O", 0.4633, 0.6582, 0.0061], ["P", 0.7503, 0.5886, 0.9965], ["O", 0.432, 0.2697, 0.5988], ["O", 0.9499, 0.4894, 0.3615], ["O", 0.6697, 0.6705, 0.9506], ["O", 0.1143, 0.4394, 0.4712], ["O", 0.2233, 0.3894, 0.2992], ["Al", 0.4434, 0.4004, 0.5293], ["O", 0.2148, 0.7051, 0.8048], ["O", 0.6129, 0.798, 0.776], ["O", 0.1353, 0.8521, 0.4739], ["O", 0.3688, 0.7134, 0.1862], ["O", 0.7251, 0.4701, 0.9305], ["O", 0.4249, 0.2418, 0.8035], ["O", 0.5171, 0.2484, 0.9847], ["P", 0.1681, 0.3711, 0.786], ["O", 0.8431, 0.1107, 0.4815], ["O", 0.6321, 0.025, 0.2788], ["O", 0.3636, 0.5153, 0.1174], ["O", 0.9806, 0.8814, 0.1632], ["O", 0.7915, 0.7965, 0.1788], ["O", 0.8388, 0.9382, 0.3643]]}, "structure_after_r2scan": {"lattice_angstrom": [[12.355, -0.224, 0.148], [-0.224, 12.188, 0.116], [0.148, 0.116, 11.659]], "sites_fractional": [["O", 0.1841, 0.833, 0.1852], ["O", 0.2149, 0.3457, 0.9143], ["O", 0.4842, 0.9734, 0.6426], ["O", 0.6346, 0.5469, 0.7426], ["P", 0.8766, 0.8724, 0.0991], ["P", 0.6668, 0.781, 0.665], ["Al", 0.9788, 0.7126, 0.943], ["P", 0.5686, 0.9697, 0.5504], ["O", 0.1914, 0.2549, 0.4757], ["O", 0.0589, 0.8086, 0.8497], ["O", 0.8303, 0.9856, 0.0904], ["P", 0.5913, 0.1336, 0.9752], ["O", 0.4983, 0.0527, 0.0241], ["O", 0.044, 0.5948, 0.8757], ["Al", 0.7422, 0.0687, 0.1681], ["P", 0.5712, 0.9094, 0.3059], ["Al", 0.5428, 0.7369, 0.8992], ["O", 0.5867, 0.3586, 0.8163], ["O", 0.5279, 0.6042, 0.2066], ["Al", 0.7845, 0.807, 0.3338], ["O", 0.228, 0.5511, 0.9596], ["P", 0.7583, 0.1101, 0.592], ["O", 0.6757, 0.1449, 0.0663], ["P", 0.1626, 0.5782, 0.8567], ["O", 0.8376, 0.6976, 0.397], ["O", 0.1775, 0.4873, 0.7638], ["P", 0.4218, 0.625, 0.1267], ["O", 0.5225, 0.953, 0.4288], ["O", 0.513, 0.8627, 0.9595], ["O", 0.3446, 0.9235, 0.0607], ["O", 0.1832, 0.0493, 0.4361], ["O", 0.3054, 0.4315, 0.4948], ["O", 0.3726, 0.2449, 0.2882], ["P", 0.8743, 0.0609, 0.3681], ["O", 0.0516, 0.6637, 0.49], ["O", 0.89, 0.8221, 0.9832], ["O", 0.3917, 0.9867, 0.853], ["O", 0.7903, 0.0297, 0.6763], ["O", 0.6409, 0.8148, 0.3401], ["P", 0.2114, 0.3735, 0.4388], ["P", 0.2717, 0.2755, 0.2348], ["P", 0.6807, 0.4486, 0.8064], ["O", 0.4661, 0.5107, 0.6316], ["O", 0.3061, 0.916, 0.3413], ["O", 0.6391, 0.0772, 0.5391], ["O", 0.0328, 0.7103, 0.2686], ["O", 0.2538, 0.6879, 0.5365], ["O", 0.8608, 0.6143, 0.9696], ["P", 0.6149, 0.5137, 0.1905], ["O", 0.6482, 0.8753, 0.57], ["P", 0.3552, 0.2351, 0.7008], ["P", 0.5267, 0.5995, 0.6918], ["O", 0.7762, 0.7428, 0.6613], ["O", 0.4708, 0.6472, 0.7933], ["O", 0.0649, 0.7144, 0.0613], ["O", 0.1739, 0.1942, 0.2475], ["O", 0.7447, 0.2297, 0.621], ["O", 0.3011, 0.9377, 0.5568], ["P", 0.1516, 0.7959, 0.767], ["Al", 0.3436, 0.9755, 0.7006], ["O", 0.0997, 0.7746, 0.6498], ["P", 0.4308, 0.9513, 0.9692], ["O", 0.2358, 0.8865, 0.763], ["P", 0.0748, 0.7813, 0.1691], ["O", 0.8287, 0.1245, 0.2679], ["O", 0.5795, 0.4143, 0.1341], ["O", 0.2648, 0.3185, 0.7098], ["O", 0.2759, 0.3196, 0.1122], ["P", 0.9916, 0.3975, 0.4344], ["O", 0.7751, 0.4093, 0.7407], ["O", 0.478, 0.8804, 0.234], ["O", 0.7038, 0.4441, 0.5148], ["P", 0.6525, 0.4027, 0.4021], ["Al", 0.3308, 0.8555, 0.203], ["O", 0.6223, 0.123, 0.855], ["O", 0.9951, 0.072, 0.3698], ["Al", 0.7918, 0.3636, 0.5941], ["O", 0.7001, 0.3031, 0.3592], ["O", 0.9233, 0.3844, 0.5455], ["O", 0.6698, 0.5066, 0.3098], ["O", 0.3144, 0.1201, 0.6905], ["P", 0.147, 0.734, 0.5268], ["Al", 0.1097, 0.1638, 0.3816], ["O", 0.5292, 0.4048, 0.4223], ["Al", 0.2949, 0.4314, 0.0176], ["P", 0.239, 0.9431, 0.4464], ["P", 0.4844, 0.3195, 0.8953], ["O", 0.4228, 0.4154, 0.9301], ["O", 0.7152, 0.576, 0.1183], ["O", 0.5798, 0.6868, 0.6084], ["O", 0.0643, 0.306, 0.7668], ["Al", 0.9592, 0.6407, 0.3804], ["O", 0.0071, 0.2902, 0.3763], ["O", 0.4695, 0.6577, 0.0103], ["P", 0.7423, 0.5997, 0.989], ["O", 0.4344, 0.2802, 0.6097], ["O", 0.9536, 0.494, 0.3632], ["O", 0.6722, 0.6835, 0.9386], ["O", 0.11, 0.4399, 0.4761], ["O", 0.2242, 0.3855, 0.3064], ["Al", 0.4358, 0.4065, 0.5312], ["O", 0.2155, 0.6867, 0.7988], ["O", 0.6085, 0.8113, 0.7737], ["O", 0.1446, 0.8468, 0.4557], ["O", 0.3598, 0.7118, 0.1865], ["O", 0.7078, 0.4824, 0.9294], ["O", 0.419, 0.239, 0.8191], ["O", 0.5267, 0.25, 0.9928], ["P", 0.1672, 0.356, 0.7977], ["O", 0.832, 0.1195, 0.4793], ["O", 0.6399, 0.0036, 0.2532], ["O", 0.3589, 0.5172, 0.1238], ["O", 0.9941, 0.8832, 0.1544], ["O", 0.8069, 0.8003, 0.182], ["O", 0.8334, 0.9415, 0.3726]]}, "run_times": ["r²SCAN and HSE06 on the channel's crystal in our DFT code (4 atoms): 11 s on 16 vCPUs (Intel Xeon).", "melt, quench and vibrations of the glass with PET-MAD, 6 runs (115 atoms): 2,138 to 3,183 s each on 4 vCPUs (AMD EPYC).", "r²SCAN relaxation of the glass in our DFT code, 6 runs (115 atoms): 130 to 1,609 s each on 16 vCPUs (AMD EPYC, Intel Xeon).", "levels of the glass in our DFT code, once with HSE06 and twice with dielectric-dependent PBE0, 6 runs (115 atoms): 221 to 770 s each on 16 vCPUs (AMD EPYC, Intel Xeon).", "melt and quench of the insulator on the channel with PET-MAD, 10 runs (292 atoms): 754 to 2,223 s each on 16 vCPUs (AMD EPYC, Intel Xeon).", "r²SCAN relaxation of the stack in our DFT code, 10 runs (382 atoms): 511 to 1,239 s each on 16 vCPUs (AMD EPYC, Intel Xeon)."]}